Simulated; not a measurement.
{"material": "amorphous SiO₂/largely crystalline HfO₂ with an oxide layer of 75% La and 25% Ga", "family": "dipole layers between amorphous silica and largely crystalline hafnia", "design": {"dopant": "La", "codopant": "Ga", "share": 25}, "added_cations_1e14_per_cm2": {"Ga": 1.81, "La": 5.44}, "method": "Learned potentials made this structure. NEP89 quenched the two films, and PET-MAD relaxed them, and then, with every mass set to 25 u, melted the middle of the stack at 5000 K, held it at 3200 K for 4.5 ps, cooled it to 1400 K in 9 ps and then to 100 K, and relaxed it. r²SCAN at 500 eV (PAW, Γ point, dipole correction) then relaxed it for up to 12 steps, towards 0.12 eV/Å. Atoms tagged 0 stayed where the potentials put them, and those tagged 2 moved as one body. The undoped stacks' and crystalline oxides' values were calculated beforehand in the DFT code, with the same PAW files. A threshold shift is the vacuum step of a blank, which is the same stack with a layer of HfO₂, less this stack's.", "check_against_measurements": "This method missed its check: for six elements, differences between mean shifts were 0.32 V off, where 0.25 was allowed and predicting no change gives 0.44. That supports a large change's direction, and not its size. The other quantities are unchecked. No measured shift was compared for Ga.", "limits": "There is no silicon channel, gate metal or fixed charge, and the layer was put at the interface by hand. The potentials have no explicit long-range electrostatics. PET-MAD's energies favour large dipoles more than r²SCAN's do, so it probably exaggerates differences between layers. The slab's free faces can set its gap. The melt's height is fixed by an assumed volume for each oxide, which the added thickness mostly repeats.", "note": "This is one small glass. Its step scatters from glass to glass by 0.6 to 1.2 V, depending on the layer, so only the mean of many is a prediction. A state's shares are as the DFT code divides it among the atoms, and another division would give other shares.", "zero_of_the_shifts": "The blank only adds HfO₂ to HfO₂, which should shift nothing, yet its vacuum step lies 0.26 ± 0.05 V from that of the stack with no layer, for an unknown cause. So the zero of these shifts is unsure by about that much, and those from the blank were mostly more negative than the measured ones.", "threshold_shift_of_all_cells_V": {"mean": -0.557, "standard_error": 0.062, "cells": 128, "mean_from_the_stack_with_no_layer": -0.292}, "r2SCAN": {"vacuum_step_hafnia_less_silica_eV": -1.764, "slab_gap_eV": 3.852, "highest_filled_state_shares": {"Si": 0.02, "O": 0.93, "Hf": 0.02, "La": 0.03, "Ga": 0.0}, "lowest_empty_state_shares": {"Si": 0.0, "O": 0.38, "Hf": 0.61, "La": 0.01, "Ga": 0.0}, "threshold_shift_V": -0.168, "largest_force_left_eV_per_angstrom": 0.076, "dopants": {"Ga": {"effective_coordination_number": 3.78, "oxygen_bond_angstrom": 1.845, "share_of_its_oxygens_on_Si": 0.75, "share_of_its_oxygens_on_Hf": 0.25}, "La": {"effective_coordination_number": 5.7, "oxygen_bond_angstrom": 2.429, "share_of_its_oxygens_on_Si": 0.41, "share_of_its_oxygens_on_Hf": 0.66}}, "Si_O_Si_bridges": 40, "oxygens_on_one_Si": 16, "O_O_bonds": 0}, "structure_from_the_learned_potentials": {"cell_angstrom": [10.5, 10.5, 29.0], "elements": "Si O O O O Si Si O O O Si O Si O O Si Si O Si Si O O O O O O O Si O O Si O O O O O O O Si O Si Si O O Si O Si O O O O Si O O O O Si O O O Si O O Si O O Si O O Si Si Si O Hf Hf O O O O O O O O Hf O Hf O O O O O Hf O Hf O Hf O O O O O Hf Hf O O Hf Hf O O O O O Hf Hf O O O O Hf Hf O O O O Hf Hf O O O O Hf Hf O O Hf Hf O Hf Hf O O O Hf O O O O La La O O O La O La O La O Ga O O La O Ga", "tags": "00000101101101110010101010110010110000110110010101101101111000011010010022122212111111222121212112212111221211122211112212211211122222211221221111111111111111111111", "positions_angstrom": [[2.89, 8.423, 5.648], [7.888, 6.806, 5.996], [8.286, 2.009, 6.974], [9.665, 8.575, 5.5], [4.387, 8.602, 5.072], [7.834, 4.642, 13.548], [6.776, 9.222, 8.529], [4.14, 3.238, 9.585], [1.467, 5.24, 14.271], [8.072, 8.752, 7.666], [9.772, 8.84, 11.095], [8.851, 5.06, 14.775], [1.938, 3.24, 6.715], [7.066, 10.286, 9.611], [7.871, 7.783, 14.701], [8.239, 6.652, 9.351], [1.843, 8.073, 8.189], [3.144, 2.26, 6.235], [6.462, 7.012, 14.362], [1.388, 6.0, 6.19], [6.217, 2.198, 10.497], [4.971, 0.527, 5.483], [0.553, 8.211, 11.932], [1.742, 9.541, 5.291], [7.608, 5.768, 10.532], [8.966, 5.626, 8.184], [6.754, 7.574, 9.165], [2.969, 4.746, 14.628], [0.643, 9.047, 7.648], [0.4, 2.81, 6.411], [0.23, 1.188, 10.018], [2.182, 4.626, 5.952], [3.129, 8.669, 12.247], [8.894, 4.077, 12.437], [7.006, 9.18, 5.238], [5.868, 2.868, 5.927], [1.496, 6.551, 7.721], [10.315, 5.756, 5.892], [2.056, 7.868, 11.365], [4.743, 0.028, 12.81], [8.16, 8.385, 6.071], [9.638, 2.61, 12.53], [5.732, 8.44, 11.522], [10.125, 0.452, 6.02], [8.85, 5.644, 6.561], [1.823, 1.655, 10.179], [0.329, 9.528, 6.11], [2.127, 8.162, 9.774], [4.987, 1.571, 7.986], [9.82, 2.115, 10.97], [2.164, 6.341, 11.818], [9.874, 1.693, 6.992], [10.454, 10.155, 10.442], [2.144, 0.445, 14.816], [2.157, 7.042, 5.212], [5.196, 7.964, 13.945], [4.694, 8.918, 12.685], [2.353, 4.003, 11.042], [9.327, 7.738, 9.979], [5.635, 9.435, 7.402], [4.702, 1.822, 6.394], [6.578, 3.609, 8.288], [3.113, 8.473, 7.265], [3.294, 5.183, 11.698], [8.671, 9.193, 12.227], [1.97, 3.516, 8.3], [2.565, 3.078, 9.726], [10.328, 1.296, 8.477], [8.047, 4.34, 6.097], [5.564, 2.622, 9.126], [7.188, 3.207, 6.819], [5.518, 9.542, 5.789], [3.426, 2.115, 22.1], [10.425, 0.645, 23.493], [10.469, 4.956, 19.742], [6.921, 2.115, 22.104], [5.17, 4.602, 23.87], [5.176, 7.044, 23.921], [6.564, 7.287, 17.903], [5.177, 9.852, 23.866], [2.724, 3.21, 15.112], [1.838, 5.668, 19.048], [9.129, 0.196, 19.138], [3.335, 4.49, 19.766], [5.509, 8.651, 20.327], [9.243, 2.081, 18.248], [10.422, 4.643, 21.913], [10.42, 7.366, 22.107], [10.43, 9.894, 21.909], [8.326, 8.586, 20.23], [1.678, 9.849, 23.864], [1.522, 7.167, 17.54], [3.422, 4.644, 21.914], [4.922, 5.873, 17.298], [10.423, 2.118, 22.107], [6.958, 3.981, 19.716], [3.575, 7.342, 17.873], [3.423, 7.364, 22.11], [8.671, 4.602, 23.868], [8.23, 5.699, 19.67], [6.927, 7.362, 22.101], [0.931, 10.171, 16.083], [6.708, 7.095, 19.812], [1.648, 8.63, 20.35], [1.677, 1.791, 23.916], [3.426, 0.645, 23.491], [5.005, 2.043, 18.045], [8.669, 7.047, 23.928], [6.774, 3.501, 13.974], [9.933, 9.526, 14.998], [0.264, 1.365, 17.079], [3.429, 9.889, 21.909], [6.924, 5.896, 23.497], [8.672, 3.232, 22.395], [5.222, 5.732, 19.724], [5.736, 0.044, 18.606], [1.623, 8.197, 15.741], [1.014, 9.22, 17.969], [6.922, 0.647, 23.495], [8.673, 8.482, 22.392], [7.173, 1.991, 18.988], [1.671, 4.599, 23.869], [8.677, 9.855, 23.86], [3.375, 1.078, 18.309], [7.126, 1.9, 15.084], [1.672, 8.48, 22.392], [6.983, 0.034, 14.394], [1.594, 3.55, 20.293], [8.6, 1.619, 13.282], [5.171, 1.796, 23.923], [5.172, 3.234, 22.395], [5.176, 8.48, 22.394], [1.667, 7.041, 23.922], [6.924, 9.892, 21.912], [10.418, 5.895, 23.498], [7.183, 10.451, 19.851], [5.094, 3.149, 20.224], [1.674, 3.233, 22.393], [3.42, 5.894, 23.5], [5.5, 1.9, 16.175], [8.671, 1.795, 23.922], [6.924, 4.64, 21.913], [10.356, 8.97, 19.628], [4.01, 4.023, 17.95], [6.899, 5.98, 13.118], [0.547, 2.595, 13.324], [6.64, 4.447, 17.816], [2.902, 1.724, 13.335], [8.336, 5.936, 17.0], [10.041, 3.983, 18.046], [6.186, 6.102, 15.656], [10.283, 7.08, 18.905], [0.199, 7.091, 14.331], [8.903, 3.29, 20.228], [3.588, 9.521, 19.194], [3.608, 5.659, 15.76], [6.901, 0.548, 11.738], [8.478, 2.381, 16.427], [6.092, 6.713, 10.938], [0.226, 6.062, 16.46], [3.748, 4.611, 13.166], [0.368, 3.514, 15.632], [4.542, 5.781, 10.91], [8.377, 9.468, 14.113]]}, "structure_after_r2SCAN": {"cell_angstrom": [10.5, 10.5, 29.0], "elements": "Si O O O O Si Si O O O Si O Si O O Si Si O Si Si O O O O O O O Si O O Si O O O O O O O Si O Si Si O O Si O Si O O O O Si O O O O Si O O O Si O O Si O O Si O O Si Si Si O Hf Hf O O O O O O O O Hf O Hf O O O O O Hf O Hf O Hf O O O O O Hf Hf O O Hf Hf O O O O O Hf Hf O O O O Hf Hf O O O O Hf Hf O O O O Hf Hf O O Hf Hf O Hf Hf O O O Hf O O O O La La O O O La O La O La O Ga O O La O Ga", "tags": "00000101101101110010101010110010110000110110010101101101111000011010010022122212111111222121212112212111221211122211112212211211122222211221221111111111111111111111", "positions_angstrom": [[2.89, 8.423, 5.648], [7.888, 6.806, 5.996], [8.286, 2.009, 6.974], [9.665, 8.575, 5.5], [4.387, 8.602, 5.072], [7.699, 4.583, 13.497], [6.776, 9.222, 8.529], [4.128, 3.234, 9.56], [1.353, 5.173, 14.154], [8.072, 8.752, 7.666], [9.735, 8.826, 11.081], [8.715, 4.987, 14.729], [1.938, 3.24, 6.715], [7.106, 10.303, 9.578], [7.776, 7.709, 14.696], [8.226, 6.652, 9.34], [1.843, 8.073, 8.189], [3.144, 2.26, 6.235], [6.359, 6.954, 14.342], [1.388, 6.0, 6.19], [6.19, 2.203, 10.504], [4.971, 0.527, 5.483], [0.499, 8.174, 11.923], [1.742, 9.541, 5.291], [7.595, 5.775, 10.524], [8.966, 5.626, 8.184], [6.742, 7.587, 9.167], [2.856, 4.715, 14.546], [0.643, 9.047, 7.648], [0.4, 2.81, 6.411], [0.208, 1.176, 10.015], [2.182, 4.626, 5.952], [3.052, 8.613, 12.271], [8.768, 4.032, 12.391], [7.006, 9.18, 5.238], [5.868, 2.868, 5.927], [1.496, 6.551, 7.721], [10.315, 5.756, 5.892], [2.0, 7.839, 11.347], [4.635, -0.003, 12.789], [8.16, 8.385, 6.071], [9.505, 2.564, 12.486], [5.656, 8.421, 11.518], [10.125, 0.452, 6.02], [8.85, 5.644, 6.561], [1.806, 1.626, 10.176], [0.329, 9.528, 6.11], [2.109, 8.195, 9.772], [4.987, 1.571, 7.986], [9.788, 2.118, 10.935], [2.1, 6.293, 11.699], [9.874, 1.693, 6.992], [10.44, 10.15, 10.468], [2.082, 0.35, 14.819], [2.157, 7.042, 5.212], [5.111, 7.931, 13.943], [4.613, 8.882, 12.686], [2.362, 3.937, 11.061], [9.323, 7.736, 9.948], [5.635, 9.435, 7.402], [4.702, 1.822, 6.394], [6.578, 3.609, 8.288], [3.113, 8.473, 7.265], [3.275, 5.173, 11.654], [8.601, 9.134, 12.19], [1.97, 3.516, 8.3], [2.559, 3.049, 9.72], [10.328, 1.296, 8.477], [8.047, 4.34, 6.097], [5.56, 2.627, 9.123], [7.188, 3.207, 6.819], [5.518, 9.542, 5.789], [3.224, 1.973, 22.025], [10.223, 0.502, 23.418], [10.272, 4.82, 19.685], [6.719, 1.972, 22.03], [4.968, 4.46, 23.795], [4.974, 6.901, 23.846], [6.408, 7.174, 17.854], [4.975, 9.709, 23.791], [2.636, 3.164, 14.996], [1.632, 5.55, 19.017], [8.923, 0.056, 19.036], [3.136, 4.366, 19.689], [5.308, 8.513, 20.258], [9.06, 1.951, 18.15], [10.22, 4.5, 21.838], [10.218, 7.224, 22.033], [10.228, 9.751, 21.834], [8.129, 8.457, 20.159], [1.476, 9.706, 23.789], [1.373, 7.042, 17.476], [3.221, 4.501, 21.839], [4.772, 5.768, 17.242], [10.221, 1.975, 22.032], [6.763, 3.853, 19.642], [3.411, 7.213, 17.866], [3.222, 7.221, 22.035], [8.469, 4.46, 23.793], [8.054, 5.568, 19.621], [6.726, 7.22, 22.026], [0.822, 10.067, 16.031], [6.523, 6.967, 19.754], [1.435, 8.472, 20.281], [1.476, 1.648, 23.841], [3.224, 0.502, 23.416], [4.818, 1.916, 17.962], [8.467, 6.904, 23.853], [6.626, 3.453, 13.915], [9.854, 9.483, 14.894], [0.086, 1.251, 17.003], [3.228, 9.746, 21.834], [6.722, 5.754, 23.422], [8.47, 3.09, 22.32], [5.059, 5.584, 19.661], [5.53, -0.077, 18.553], [1.462, 8.079, 15.698], [0.861, 9.112, 17.918], [6.72, 0.504, 23.42], [8.471, 8.34, 22.318], [6.986, 1.864, 18.897], [1.469, 4.456, 23.794], [8.475, 9.713, 23.786], [3.174, 0.981, 18.23], [6.967, 1.827, 15.002], [1.471, 8.337, 22.317], [6.877, -0.055, 14.36], [1.399, 3.406, 20.218], [8.436, 1.567, 13.184], [4.969, 1.653, 23.848], [4.97, 3.092, 22.32], [4.974, 8.338, 22.319], [1.465, 6.899, 23.847], [6.722, 9.75, 21.837], [10.217, 5.752, 23.423], [6.992, 10.334, 19.777], [4.9, 3.003, 20.151], [1.472, 3.09, 22.318], [3.218, 5.752, 23.425], [5.352, 1.793, 16.101], [8.469, 1.653, 23.847], [6.723, 4.498, 21.838], [10.159, 8.83, 19.533], [3.832, 3.91, 17.888], [6.797, 5.947, 13.076], [0.377, 2.514, 13.34], [6.469, 4.327, 17.747], [2.75, 1.616, 13.273], [8.201, 5.812, 16.963], [9.851, 3.859, 17.988], [6.043, 6.017, 15.604], [10.074, 6.961, 18.781], [0.044, 6.985, 14.267], [8.709, 3.152, 20.165], [3.372, 9.414, 19.146], [3.424, 5.6, 15.744], [6.788, 0.474, 11.695], [8.31, 2.292, 16.339], [6.066, 6.697, 10.932], [0.116, 5.9, 16.391], [3.727, 4.697, 13.148], [0.273, 3.429, 15.595], [4.518, 5.761, 10.85], [8.273, 9.392, 14.068]]}, "run_times": ["melt and quench of 2 cells with the learned potential PET-MAD, 64 runs (164 atoms): 2,234 to 7,259 s each on 4 vCPUs (AMD EPYC, Intel Xeon).", "r²SCAN relaxation, 128 runs (164 atoms): 120 to 1,363 s each on 16 vCPUs (AMD EPYC, Intel Xeon).", "HSE06 single point, 4 runs (164 atoms): 431 to 812 s each on 16 vCPUs (AMD EPYC, Intel Xeon)."]}